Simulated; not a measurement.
{"formula": "HfZr2Ru3", "space_group": "P4/mmm", "property": "plasma frequency and Fermi velocity", "method": {"name": "r²SCAN", "program": "The DFT code and BoltzTraP2 26.3.1", "known_error": "In our tests on 28 metals, its plasma frequencies missed the measured ones by 13% in the median and were mostly too high, most of all in the magnets Fe and FeSn, at 1.7 and 2.6 times the measured."}, "notes": ["BoltzTraP2 interpolated the bands from 1200 irreducible k-points. The sums over the Fermi surface are at 300 K, without spin–orbit coupling. The plasma frequency is Drude's, unscreened. All electrons are taken to have one mean free path λ, which isn't calculated. Correlations that make electrons heavier are left out."], "values": {"plasma_frequency_eV": 4.48, "rms_fermi_velocity_1e5_m_per_s": 7.81, "resistivity_times_mean_free_path_1e-16_ohm_m2": 19.6, "lowest_plasma_frequency_eV": 4.36, "highest_plasma_frequency_eV": 4.53, "resistivity_times_mean_free_path_along_best_axis_1e-16_ohm_m2": 19.5, "resistivity_times_mean_free_path_along_worst_axis_1e-16_ohm_m2": 19.8}, "structure": {"cell": {"a": 3.25, "c": 9.747}, "sites": [["Hf", "1a", 0, 0, 0], ["Zr", "2g", 0, 0, 0.3327], ["Ru", "1d", 0.5, 0.5, 0.5], ["Ru", "2h", 0.5, 0.5, 0.1646]], "relaxed_in": "r²SCAN", "starting_structure": "a calculated one from the Alexandria database"}, "ground_state": {"method": "r²SCAN", "program": "dft", "energy_above_hull_meV_per_atom": 1, "magnetic_order": "none"}, "notes_on_the_results": {"notes": ["The plasma frequency is 4.53 eV in the ab plane and 4.36 along c, with a root mean square of 4.48. On their own k-mesh, these sums have 0.22 states per eV and atom at the Fermi level.", "The resistivity times λ is 19.5 × 10⁻¹⁶ Ω m² in the ab plane and 19.8 along c, with a harmonic mean of 19.6."]}, "run_times": {"this_property": ["r²SCAN single point with band energies, 5 runs (6 atoms, 432 k-points): from 12 s (bands at 84 k-points) to 29 s (bands at 320 k-points) on 4 vCPUs (AMD EPYC), summing to 1.9 min.", "r²SCAN single point with band energies, 2 runs (6 atoms, 432 k-points): 11 s (bands at 480 k-points) and 19 s (bands at 1,200 k-points) on 16 vCPUs (AMD EPYC).", "BoltzTraP2, band interpolation and Boltzmann transport, 4 runs (6 atoms): from 10 s (7 bands, 192 irreducible k-points) to 16 s (8 bands, 1,200 irreducible k-points) on 4 vCPUs (AMD EPYC), summing to 51 s.", "Together these used 19 vCPU-minutes."]}}